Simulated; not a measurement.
{"material": "Os on AlGaN₂(0001)", "family": "contacts to nitride semiconductors", "design": {"semiconductor": "AlGaN2", "face": "(0001)", "contact": "Os"}, "name": "Os on AlGaN₂(0001)", "semiconductor": "AlGaN2", "semiconductor_face": "(0001)", "contact": "Os", "contact_structure": "hcp", "contact_space_group": "P6_3/mmc", "spin": "none, so any magnetic order is left out", "terminating_element": null, "segregated_element": null, "method": "Periodic cells of alternating semiconductor and contact, each with two interfaces and its own orientation of the contact, which takes the strain. The learned potential PET-MAD chose each cell's endings and arrangement. Our DFT code then relaxed all but the semiconductor's middle in r²SCAN (PAW, 480 eV). A barrier joins r²SCAN's Fermi level to the bulk's HSE06 band edges through the electrostatic potential in that middle, with spin–orbit coupling in the valence edge. It is the named face's, and the interface energy is the mean of that face's and the opposite one's. The interface energy is against the bulk semiconductor and the strained contact, whose strain energy is the learned potential's, at the chemical potentials given, which are in the middle of any range that is left free, and against the pure element for any added atoms. That with no reservoir has each cell at the potentials that favour it least, of those that the two crystals allow with the difference between the two mixed elements held as given. A relaxation has settled once its forces are under 0.12 eV/Å and the next step promises under 0.03 eV, or once they are under 0.35 eV/Å and two steps have gained under 0.03 eV.", "check_against_measurements": {"summary": "This method failed its comparison with measurements on such contacts. Against published electron barriers of 13 contacts on GaN and AlN, it was 1.16 eV off (root mean square), though studies of n-type and p-type layers differ by more than that among themselves. Within one study, the difference between two contacts was 1.00 eV off, which is worse than the 0.42 eV of predicting none. AlGaN₂, BN, most compounds and interface energies are unchecked. That comparison came before the search was made to favour stoichiometric faces, and a rerun of most of its cases was still worse than predicting none. The calculated gaps of GaN and AlN are 3.15 and 5.61 eV, against a measured 3.43 (Liu et al., MRS Proceedings) and 6.02 (Physical Review B 82, 075208, 2010). So these values are this method's, and aren't known to be a real contact's.", "properties": {}}, "notes": ["across this face the ordered alloy is a stack of pure planes, and each face is tried with only three of its four endings, so which parent compound's layer the contact meets, and a surplus of up to a plane, needn't be a preference", "on this polar face the barrier is rough, as the potential's slope in the semiconductor's middle is followed in a straight line to the face", "every interface is clean and at 0 K; the search lets the outer 3 to 4 Å of each crystal mix, which for a reactive metal can take up most or all of the contact, as that may be only 11 Å thick", "the search is short and can miss the lowest arrangement, and the barriers have no image lowering or band bending", "the k-mesh is shifted to leave out the zone's centre, so states at a band's very edge aren't sampled; a negative barrier means that the Fermi level lies in the band, and its size is rough", "VASP supplied the band edges' small steps from the k-mesh to the true extrema, and the spin–orbit shift", "the two mixed elements' chemical potentials differ as the energies of formation of AlN and GaN do, or as nearly as the contact allows", "in choosing the cells, any more or less N than a stoichiometric face has was priced at whichever end of the semiconductor's range of chemical potentials favours it least", "AlGaN₂ is an ordered crystal, which stands for the alloy with equal parts", "the search could add or remove outer atoms, so the element that meets the contact needn't be the one that usually ends this face"], "electron_barrier_eV": 2.59, "hole_barrier_eV": 1.59, "hse06_band_gap_eV": 4.18, "interface_energy_J_per_m2": 2.93, "interface_energy_with_no_reservoir_J_per_m2": 2.93, "values_are": "means over the cells", "cells_without_a_result": 0, "barrier_standard_error_eV": 0.19, "barrier_standard_error_is": "from the 0.27 eV by which such a contact's cells usually scatter", "chemical_potentials_against_the_elements_eV": {"Al": -2.6, "Ga": -0.65, "N": -0.65, "Os": 0.0}, "cells": [{"contact_face": "(0001)", "contact_strains_percent": [-0.5, -0.5], "area_angstrom2": 25.7, "formula": "Al12Ga15N27Os32", "electron_barrier_eV": 2.56, "hole_barrier_eV": 1.62, "interface_energy_J_per_m2": 2.92, "rough_electron_barrier_at_the_opposite_face_eV": 1.66, "k_mesh": [6, 6, 1], "largest_force_eV_per_angstrom": 0.079, "relaxation_settled": true, "thickest_mixed_layer_angstrom": 0.0, "contact_atoms": 32, "contact_atoms_over_3.6_angstrom_from_the_semiconductors": 24, "structure_from_the_learned_potential": {"lattice_angstrom": [[0.0, 5.448, 0.0], [-4.718, -2.724, 0.0], [-0.769, -0.477, 40.8]], "species": ["Os", "Os", "Os", "Os", "Os", "Os", "Os", "Os", "N", "N", "N", "Ga", "Ga", "Ga", "N", "N", "N", "Al", "Al", "Al", "N", "N", "N", "Ga", "Ga", "Ga", "N", "N", "N", "Al", "Al", "Al", "N", "N", "N", "Ga", "Ga", "Ga", "N", "N", "N", "Al", "Al", "Al", "N", "N", "N", "Ga", "Ga", "Ga", "N", "N", "N", "Al", "Al", "Al", "N", "N", "N", "Ga", "Ga", "Ga", "Os", "Os", "Os", "Os", "Os", "Os", "Os", "Os", "Os", "Os", "Os", "Os", "Os", "Os", "Os", "Os", "Os", "Os", "Os", "Os", "Os", "Os", "Os", "Os"], "cartesian_positions_angstrom": [[-1.56, 3.677, -14.745], [-3.982, -0.451, -14.744], [-3.914, 2.238, -14.745], [-1.579, 0.914, -14.699], [-3.152, 3.637, -12.718], [-0.643, 5.084, -12.594], [-0.942, 2.362, -12.592], [-3.149, 0.742, -12.593], [-1.54, 2.698, -10.523], [-0.038, -0.016, -10.524], [-3.14, 0.038, -10.524], [-4.699, -0.917, -9.858], [-3.148, 1.834, -9.858], [-1.588, 4.526, -9.857], [-4.711, -0.913, -7.901], [-1.58, 4.534, -7.901], [-3.146, 1.823, -7.901], [-1.57, 2.722, -7.315], [-0.003, -0.002, -7.316], [-3.146, 0.002, -7.315], [-3.146, 0.002, -5.43], [-0.002, -0.0, -5.431], [-1.573, 2.724, -5.43], [-4.718, -0.908, -4.756], [-1.574, 4.54, -4.756], [-3.146, 1.817, -4.756], [-4.718, -0.908, -2.798], [-1.573, 4.54, -2.798], [-3.145, 1.816, -2.798], [-3.145, 0.0, -2.226], [0.0, 0.0, -2.226], [-1.573, 2.724, -2.226], [-3.145, 0.0, -0.334], [0.0, 0.0, -0.334], [-1.573, 2.724, -0.334], [-4.718, -0.908, 0.334], [-1.573, 4.54, 0.334], [-3.145, 1.816, 0.334], [-4.718, -0.908, 2.3], [-1.573, 4.54, 2.3], [-3.145, 1.816, 2.3], [-3.145, 0.0, 2.872], [0.0, 0.0, 2.872], [-1.573, 2.724, 2.872], [-3.148, 0.0, 4.768], [-0.001, 0.002, 4.768], [-1.573, 2.724, 4.768], [-4.719, -0.907, 5.432], [-1.574, 4.541, 5.426], [-3.146, 1.817, 5.427], [-1.573, -0.908, 7.39], [-3.145, 1.816, 7.392], [0.0, 1.816, 7.405], [-0.0, 5.442, 7.96], [-1.578, 2.729, 7.96], [-3.139, 0.003, 7.961], [-0.003, 5.434, 9.862], [-1.586, 2.734, 9.863], [-3.133, 0.007, 9.864], [-0.002, 1.817, 10.537], [-3.147, 1.817, 10.579], [-1.573, -0.907, 10.586], [-2.349, 0.458, 13.067], [-2.365, 3.145, 13.067], [-4.684, 1.788, 13.067], [-4.704, -0.926, 13.1], [-1.558, 4.522, 15.181], [-3.909, 3.153, 15.189], [-3.917, 0.445, 15.189], [-1.567, 1.794, 15.189], [-2.346, 0.435, 17.375], [-4.705, -0.926, 17.37], [-2.344, 3.162, 17.375], [-4.706, 1.8, 17.375], [-1.558, 4.523, 19.542], [-3.919, 3.161, 19.542], [-1.561, 1.8, 19.54], [-3.92, 0.434, 19.54], [-2.348, 0.438, 21.707], [-4.711, -0.927, 21.714], [-2.348, 3.166, 21.714], [-4.702, 1.797, 21.714], [-1.555, 4.533, 23.878], [-3.921, 3.161, 23.88], [-1.574, 1.799, 23.878], [-3.914, 0.426, 23.878]]}, "structure_relaxed_in_r2scan": {"lattice_angstrom": [[0.0, 5.448, 0.0], [-4.718, -2.724, 0.0], [-0.759, -0.486, 40.734]], "species": ["Os", "Os", "Os", "Os", "Os", "Os", "Os", "Os", "N", "N", "N", "Ga", "Ga", "Ga", "N", "N", "N", "Al", "Al", "Al", "N", "N", "N", "Ga", "Ga", "Ga", "N", "N", "N", "Al", "Al", "Al", "N", "N", "N", "Ga", "Ga", "Ga", "N", "N", "N", "Al", "Al", "Al", "N", "N", "N", "Ga", "Ga", "Ga", "N", "N", "N", "Al", "Al", "Al", "N", "N", "N", "Ga", "Ga", "Ga", "Os", "Os", "Os", "Os", "Os", "Os", "Os", "Os", "Os", "Os", "Os", "Os", "Os", "Os", "Os", "Os", "Os", "Os", "Os", "Os", "Os", "Os", "Os", "Os"], "cartesian_positions_angstrom": [[-1.576, 3.673, -14.715], [-3.984, -0.445, -14.716], [-3.928, 2.252, -14.717], [-1.584, 0.917, -14.695], [-3.17, 3.642, -12.7], [-0.656, 5.077, -12.608], [-0.948, 2.363, -12.604], [-3.154, 0.751, -12.61], [-1.544, 2.703, -10.516], [-0.026, -0.012, -10.52], [-3.14, 0.03, -10.523], [-4.704, -0.915, -9.857], [-3.145, 1.827, -9.858], [-1.582, 4.532, -9.858], [-4.71, -0.912, -7.894], [-1.577, 4.536, -7.895], [-3.144, 1.822, -7.895], [-1.569, 2.722, -7.314], [-0.0, -0.002, -7.313], [-3.144, 0.002, -7.313], [-3.144, 0.001, -5.425], [-0.0, -0.001, -5.425], [-1.571, 2.723, -5.426], [-4.717, -0.909, -4.755], [-1.572, 4.539, -4.755], [-3.144, 1.816, -4.755], [-4.718, -0.908, -2.798], [-1.573, 4.54, -2.798], [-3.145, 1.816, -2.798], [-3.145, 0.0, -2.226], [0.0, 0.0, -2.226], [-1.573, 2.724, -2.226], [-3.145, 0.0, -0.334], [0.0, 0.0, -0.334], [-1.573, 2.724, -0.334], [-4.718, -0.908, 0.334], [-1.573, 4.54, 0.334], [-3.145, 1.816, 0.334], [-4.718, -0.908, 2.3], [-1.573, 4.54, 2.3], [-3.145, 1.816, 2.3], [-3.145, 0.0, 2.872], [0.0, 0.0, 2.872], [-1.573, 2.724, 2.872], [-3.148, 0.0, 4.764], [-0.001, 0.003, 4.764], [-1.572, 2.725, 4.764], [-4.72, -0.906, 5.436], [-1.574, 4.541, 5.428], [-3.146, 1.818, 5.428], [-1.575, -0.905, 7.386], [-3.148, 1.819, 7.386], [-0.003, 1.82, 7.405], [-0.002, 5.442, 7.968], [-1.584, 2.732, 7.971], [-3.14, 0.008, 7.969], [-0.003, 5.438, 9.86], [-1.591, 2.738, 9.867], [-3.136, 0.012, 9.862], [-0.004, 1.82, 10.54], [-3.152, 1.819, 10.603], [-1.575, -0.9, 10.594], [-2.34, 0.437, 13.074], [-2.35, 3.158, 13.076], [-4.694, 1.791, 13.074], [-4.704, -0.922, 13.101], [-1.559, 4.521, 15.2], [-3.91, 3.158, 15.187], [-3.921, 0.439, 15.189], [-1.559, 1.79, 15.187], [-2.346, 0.436, 17.345], [-4.701, -0.926, 17.342], [-2.338, 3.163, 17.343], [-4.704, 1.803, 17.346], [-1.564, 4.512, 19.531], [-3.92, 3.15, 19.529], [-1.564, 1.788, 19.528], [-3.926, 0.425, 19.527], [-2.342, 0.443, 21.676], [-4.703, -0.922, 21.679], [-2.342, 3.168, 21.675], [-4.7, 1.804, 21.676], [-1.56, 4.521, 23.856], [-3.919, 3.151, 23.861], [-1.574, 1.794, 23.857], [-3.916, 0.425, 23.856]]}}, {"contact_face": "(0001)", "contact_strains_percent": [1.3, 1.3], "area_angstrom2": 60.0, "formula": "Al28Ga35N63Os72", "electron_barrier_eV": 2.61, "hole_barrier_eV": 1.57, "interface_energy_J_per_m2": 2.95, "rough_electron_barrier_at_the_opposite_face_eV": 1.58, "k_mesh": [4, 4, 1], "largest_force_eV_per_angstrom": 0.08, "relaxation_settled": true, "thickest_mixed_layer_angstrom": 0.0, "contact_atoms": 72, "contact_atoms_over_3.6_angstrom_from_the_semiconductors": 54, "structure_from_the_learned_potential": {"lattice_angstrom": [[-1.573, 8.172, 0.0], [-6.291, -5.448, 0.0], [2.079, 3.011, 40.64]], "species": ["Os", "Os", "Os", "Os", "Os", "Os", "Os", "Os", "Os", "Os", "Os", "Os", "Os", "Os", "Os", "Os", "Os", "Os", "N", "N", "N", "N", "N", "N", "N", "Ga", "Ga", "Ga", "Ga", "Ga", "Ga", "Ga", "N", "N", "N", "N", "N", "N", "N", "Al", "Al", "Al", "Al", "Al", "Al", "Al", "N", "N", "N", "N", "N", "N", "N", "Ga", "Ga", "Ga", "Ga", "Ga", "Ga", "Ga", "N", "N", "N", "N", "N", "N", "N", "Al", "Al", "Al", "Al", "Al", "Al", "Al", "N", "N", "N", "N", "N", "N", "N", "Ga", "Ga", "Ga", "Ga", "Ga", "Ga", "Ga", "N", "N", "N", "N", "N", "N", "N", "Al", "Al", "Al", "Al", "Al", "Al", "Al", "N", "N", "N", "N", "N", "N", "N", "Ga", "Ga", "Ga", "Ga", "Ga", "Ga", "Ga", "N", "N", "N", "N", "N", "N", "N", "Al", "Al", "Al", "Al", "Al", "Al", "Al", "N", "N", "N", "N", "N", "N", "N", "Ga", "Ga", "Ga", "Ga", "Ga", "Ga", "Ga", "Os", "Os", "Os", "Os", "Os", "Os", "Os", "Os", "Os", "Os", "Os", "Os", "Os", "Os", "Os", "Os", "Os", "Os", "Os", "Os", "Os", "Os", "Os", "Os", "Os", "Os", "Os", "Os", "Os", "Os", "Os", "Os", "Os", "Os", "Os", "Os", "Os", "Os", "Os", "Os", "Os", "Os", "Os", "Os", "Os", "Os", "Os", "Os", "Os", "Os", "Os", "Os", "Os", "Os"], "cartesian_positions_angstrom": [[-3.098, -0.64, -14.725], [-5.741, 0.363, -14.722], [-5.289, -2.426, -14.723], [-1.55, 3.968, -14.707], [-4.215, 4.848, -14.706], [-3.645, 2.099, -14.707], [-2.058, 6.665, -14.661], [-1.054, 1.191, -14.661], [-6.298, 3.059, -14.66], [-4.704, -0.898, -12.73], [-3.136, 3.638, -12.702], [-7.142, 0.043, -12.594], [-4.315, -3.48, -12.594], [-2.67, 0.734, -12.596], [-0.705, 2.726, -12.582], [-5.144, 1.99, -12.583], [-3.561, 6.2, -12.581], [-7.857, 2.73, -12.523], [-4.663, -2.794, -10.543], [-3.113, 0.078, -10.549], [-6.376, -0.014, -10.544], [-1.492, 2.745, -10.532], [-4.739, 2.643, -10.529], [-3.202, 5.504, -10.53], [0.0, -0.0, -10.451], [-4.719, -0.91, -9.93], [-4.702, 4.491, -9.857], [-3.112, 1.85, -9.858], [-1.619, 4.55, -9.856], [-6.245, -3.638, -9.831], [-6.316, 1.778, -9.832], [-1.59, -0.869, -9.831], [-4.718, -0.908, -7.962], [-4.71, 4.524, -7.902], [-3.135, 1.829, -7.903], [-1.59, 4.541, -7.901], [-6.283, -3.63, -7.882], [-6.292, 1.807, -7.882], [-1.579, -0.904, -7.883], [-4.708, -2.723, -7.325], [-6.294, -0.009, -7.325], [-3.151, 0.007, -7.325], [-4.717, 2.717, -7.307], [-3.152, 5.45, -7.307], [-1.568, 2.728, -7.307], [0.0, -0.0, -7.301], [-4.714, -2.718, -5.439], [-6.29, -0.007, -5.439], [-3.154, 0.002, -5.439], [-4.719, 2.723, -5.425], [-0.001, 0.0, -5.421], [-1.572, 2.725, -5.425], [-3.148, 5.45, -5.425], [-6.287, -3.629, -4.755], [-1.573, 4.541, -4.754], [-4.719, -0.907, -4.753], [-6.291, 1.811, -4.756], [-1.578, -0.905, -4.755], [-3.146, 1.816, -4.754], [-4.719, 4.54, -4.754], [-6.291, -3.632, -2.798], [-1.573, 4.54, -2.798], [-4.718, -0.908, -2.798], [-6.291, 1.816, -2.798], [-1.573, -0.908, -2.798], [-3.145, 1.816, -2.798], [-4.718, 4.54, -2.798], [-4.718, -2.724, -2.226], [-6.291, 0.0, -2.226], [-3.145, 0.0, -2.226], [-4.718, 2.724, -2.226], [0.0, 0.0, -2.226], [-1.573, 2.724, -2.226], [-3.145, 5.448, -2.226], [-4.718, -2.724, -0.334], [-6.291, 0.0, -0.334], [-3.145, 0.0, -0.334], [-4.718, 2.724, -0.334], [0.0, 0.0, -0.334], [-1.573, 2.724, -0.334], [-3.145, 5.448, -0.334], [-6.291, -3.632, 0.334], [-1.573, 4.54, 0.334], [-4.718, -0.908, 0.334], [-6.291, 1.816, 0.334], [-1.573, -0.908, 0.334], [-3.145, 1.816, 0.334], [-4.718, 4.54, 0.334], [-6.291, -3.632, 2.3], [-1.573, 4.54, 2.3], [-4.718, -0.908, 2.3], [-6.291, 1.816, 2.3], [-1.573, -0.908, 2.3], [-3.145, 1.816, 2.3], [-4.718, 4.54, 2.3], [-4.718, -2.724, 2.872], [-6.291, 0.0, 2.872], [-3.145, 0.0, 2.872], [-4.718, 2.724, 2.872], [0.0, 0.0, 2.872], [-1.573, 2.724, 2.872], [-3.145, 5.448, 2.872], [-4.721, -2.724, 4.767], [-6.292, 0.001, 4.77], [-3.146, 0.002, 4.767], [-4.718, 2.724, 4.767], [-0.002, 0.001, 4.767], [-1.574, 2.723, 4.767], [-3.146, 5.451, 4.767], [-6.293, -3.632, 5.432], [-1.576, 4.538, 5.427], [-4.716, -0.908, 5.427], [-6.292, 1.82, 5.427], [-1.574, -0.906, 5.432], [-3.145, 1.817, 5.432], [-4.719, 4.541, 5.425], [-4.718, 4.54, 7.386], [-1.577, 4.535, 7.393], [-6.293, 1.822, 7.394], [-4.711, -0.909, 7.393], [-6.291, -3.635, 7.401], [-3.142, 1.818, 7.402], [-1.576, -0.906, 7.401], [-6.291, 0.0, 7.939], [-3.15, 5.448, 7.958], [-4.715, -2.727, 7.959], [-4.716, 2.729, 7.96], [-0.005, -0.002, 7.971], [-1.568, 2.722, 7.972], [-3.146, 0.006, 7.972], [-6.292, 0.0, 9.819], [-3.158, 5.449, 9.856], [-4.714, -2.733, 9.857], [-4.714, 2.735, 9.858], [-0.011, -0.005, 9.886], [-1.564, 2.718, 9.888], [-3.148, 0.012, 9.888], [-1.566, 4.548, 10.552], [-4.73, -0.903, 10.553], [-6.292, 1.805, 10.552], [-6.265, -3.641, 10.589], [-1.596, -0.925, 10.586], [-4.72, 4.541, 10.587], [-3.152, 1.844, 10.589], [-3.179, 0.606, 13.052], [-0.53, -0.34, 13.052], [-1.034, 2.429, 13.051], [-3.694, 3.332, 13.05], [-2.631, -2.148, 13.051], [-4.711, -3.936, 13.051], [-5.796, 1.5, 13.087], [-5.243, -1.2, 13.087], [-1.565, 5.121, 13.087], [-2.637, 2.096, 15.14], [-6.305, -4.232, 15.14], [-2.089, -0.616, 15.14], [-5.253, 3.023, 15.15], [-4.193, -2.431, 15.151], [-3.155, 4.827, 15.151], [-4.715, 0.285, 15.176], [-6.834, -1.528, 15.176], [-7.346, 1.215, 15.178], [-5.772, 1.508, 17.324], [-1.584, 5.137, 17.324], [-5.25, -1.223, 17.324], [-3.678, 3.318, 17.319], [-1.062, 2.408, 17.325], [-4.729, -3.941, 17.318], [-3.148, 0.595, 17.325], [-0.534, -0.304, 17.325], [-2.625, -2.126, 17.319], [-4.728, 0.294, 19.472], [-6.824, -1.525, 19.472], [-4.2, -2.431, 19.468], [-2.631, 2.11, 19.472], [-6.298, -4.247, 19.472], [-5.249, 3.021, 19.47], [-2.106, -0.614, 19.472], [-7.348, 1.203, 19.473], [-3.154, 4.835, 19.471], [-5.777, 1.51, 21.624], [-1.577, 5.137, 21.624], [-5.251, -1.224, 21.622], [-3.674, 3.327, 21.625], [-1.055, 2.407, 21.625], [-4.722, -3.94, 21.622], [-3.161, 0.598, 21.625], [-0.536, -0.314, 21.625], [-2.634, -2.125, 21.623], [-4.744, 0.287, 23.769], [-6.813, -1.534, 23.771], [-4.202, -2.429, 23.783], [-2.63, 2.11, 23.768], [-6.284, -4.257, 23.769], [-5.246, 3.034, 23.771], [-2.122, -0.616, 23.771], [-7.348, 1.202, 23.774], [-3.152, 4.853, 23.77]]}, "structure_relaxed_in_r2scan": {"lattice_angstrom": [[-1.573, 8.172, 0.0], [-6.291, -5.448, 0.0], [2.081, 3.021, 40.585]], "species": ["Os", "Os", "Os", "Os", "Os", "Os", "Os", "Os", "Os", "Os", "Os", "Os", "Os", "Os", "Os", "Os", "Os", "Os", "N", "N", "N", "N", "N", "N", "N", "Ga", "Ga", "Ga", "Ga", "Ga", "Ga", "Ga", "N", "N", "N", "N", "N", "N", "N", "Al", "Al", "Al", "Al", "Al", "Al", "Al", "N", "N", "N", "N", "N", "N", "N", "Ga", "Ga", "Ga", "Ga", "Ga", "Ga", "Ga", "N", "N", "N", "N", "N", "N", "N", "Al", "Al", "Al", "Al", "Al", "Al", "Al", "N", "N", "N", "N", "N", "N", "N", "Ga", "Ga", "Ga", "Ga", "Ga", "Ga", "Ga", "N", "N", "N", "N", "N", "N", "N", "Al", "Al", "Al", "Al", "Al", "Al", "Al", "N", "N", "N", "N", "N", "N", "N", "Ga", "Ga", "Ga", "Ga", "Ga", "Ga", "Ga", "N", "N", "N", "N", "N", "N", "N", "Al", "Al", "Al", "Al", "Al", "Al", "Al", "N", "N", "N", "N", "N", "N", "N", "Ga", "Ga", "Ga", "Ga", "Ga", "Ga", "Ga", "Os", "Os", "Os", "Os", "Os", "Os", "Os", "Os", "Os", "Os", "Os", "Os", "Os", "Os", "Os", "Os", "Os", "Os", "Os", "Os", "Os", "Os", "Os", "Os", "Os", "Os", "Os", "Os", "Os", "Os", "Os", "Os", "Os", "Os", "Os", "Os", "Os", "Os", "Os", "Os", "Os", "Os", "Os", "Os", "Os", "Os", "Os", "Os", "Os", "Os", "Os", "Os", "Os", "Os"], "cartesian_positions_angstrom": [[-3.117, -0.642, -14.688], [-5.752, 0.339, -14.69], [-5.278, -2.439, -14.69], [-1.561, 3.948, -14.671], [-4.215, 4.828, -14.672], [-3.651, 2.097, -14.665], [-2.082, 6.659, -14.66], [-1.056, 1.19, -14.656], [-6.3, 3.033, -14.655], [-4.73, -0.913, -12.706], [-3.132, 3.642, -12.67], [-7.174, 0.067, -12.602], [-4.301, -3.52, -12.601], [-2.662, 0.728, -12.597], [-0.671, 2.719, -12.596], [-5.161, 1.961, -12.596], [-3.599, 6.22, -12.604], [-7.864, 2.725, -12.558], [-4.674, -2.783, -10.54], [-3.108, 0.07, -10.531], [-6.366, 0.004, -10.54], [-1.503, 2.749, -10.539], [-4.734, 2.659, -10.532], [-3.197, 5.494, -10.53], [0.001, 0.004, -10.461], [-4.717, -0.902, -9.921], [-4.707, 4.505, -9.854], [-3.117, 1.849, -9.861], [-1.609, 4.553, -9.86], [-6.26, -3.639, -9.835], [-6.314, 1.801, -9.831], [-1.577, -0.877, -9.835], [-4.718, -0.906, -7.951], [-4.712, 4.527, -7.893], [-3.135, 1.831, -7.896], [-1.587, 4.542, -7.896], [-6.285, -3.628, -7.878], [-6.291, 1.812, -7.874], [-1.576, -0.905, -7.876], [-4.71, -2.722, -7.324], [-6.294, -0.006, -7.324], [-3.148, 0.008, -7.326], [-4.715, 2.719, -7.304], [-3.15, 5.45, -7.305], [-1.568, 2.73, -7.306], [0.0, 0.001, -7.299], [-4.713, -2.719, -5.434], [-6.289, -0.006, -5.434], [-3.151, 0.002, -5.436], [-4.718, 2.723, -5.42], [0.0, 0.001, -5.416], [-1.571, 2.725, -5.421], [-3.146, 5.449, -5.42], [-6.286, -3.628, -4.755], [-1.572, 4.541, -4.753], [-4.718, -0.907, -4.753], [-6.29, 1.812, -4.755], [-1.577, -0.905, -4.755], [-3.144, 1.816, -4.753], [-4.718, 4.54, -4.753], [-6.291, -3.632, -2.798], [-1.573, 4.54, -2.798], [-4.718, -0.908, -2.798], [-6.291, 1.816, -2.798], [-1.573, -0.908, -2.798], [-3.145, 1.816, -2.798], [-4.718, 4.54, -2.798], [-4.718, -2.724, -2.226], [-6.291, 0.0, -2.226], [-3.145, 0.0, -2.226], [-4.718, 2.724, -2.226], [0.0, 0.0, -2.226], [-1.573, 2.724, -2.226], [-3.145, 5.448, -2.226], [-4.718, -2.724, -0.334], [-6.291, 0.0, -0.334], [-3.145, 0.0, -0.334], [-4.718, 2.724, -0.334], [0.0, 0.0, -0.334], [-1.573, 2.724, -0.334], [-3.145, 5.448, -0.334], [-6.291, -3.632, 0.334], [-1.573, 4.54, 0.334], [-4.718, -0.908, 0.334], [-6.291, 1.816, 0.334], [-1.573, -0.908, 0.334], [-3.145, 1.816, 0.334], [-4.718, 4.54, 0.334], [-6.291, -3.632, 2.3], [-1.573, 4.54, 2.3], [-4.718, -0.908, 2.3], [-6.291, 1.816, 2.3], [-1.573, -0.908, 2.3], [-3.145, 1.816, 2.3], [-4.718, 4.54, 2.3], [-4.718, -2.724, 2.872], [-6.291, 0.0, 2.872], [-3.145, 0.0, 2.872], [-4.718, 2.724, 2.872], [0.0, 0.0, 2.872], [-1.573, 2.724, 2.872], [-3.145, 5.448, 2.872], [-4.718, -2.724, 4.762], [-6.288, 0.0, 4.766], [-3.143, 0.001, 4.763], [-4.714, 2.722, 4.762], [0.001, 0.0, 4.763], [-1.57, 2.723, 4.762], [-3.143, 5.45, 4.762], [-6.289, -3.633, 5.434], [-1.572, 4.538, 5.43], [-4.713, -0.909, 5.431], [-6.289, 1.819, 5.43], [-1.571, -0.906, 5.433], [-3.142, 1.816, 5.434], [-4.716, 4.54, 5.425], [-4.713, 4.54, 7.377], [-1.571, 4.536, 7.389], [-6.287, 1.822, 7.39], [-4.707, -0.909, 7.392], [-6.285, -3.634, 7.396], [-3.138, 1.819, 7.396], [-1.571, -0.906, 7.394], [-6.286, 0.001, 7.954], [-3.147, 5.447, 7.964], [-4.707, -2.73, 7.967], [-4.71, 2.732, 7.968], [0.0, -0.003, 7.977], [-1.562, 2.723, 7.978], [-3.14, 0.008, 7.978], [-6.283, 0.002, 9.826], [-3.149, 5.446, 9.849], [-4.7, -2.732, 9.857], [-4.707, 2.741, 9.857], [-0.003, -0.006, 9.88], [-1.554, 2.722, 9.882], [-3.137, 0.016, 9.883], [-1.557, 4.554, 10.564], [-4.721, -0.9, 10.555], [-6.279, 1.809, 10.566], [-6.26, -3.637, 10.578], [-1.581, -0.93, 10.583], [-4.706, 4.545, 10.615], [-3.145, 1.846, 10.589], [-3.182, 0.59, 13.048], [-0.551, -0.363, 13.052], [-1.042, 2.422, 13.044], [-3.701, 3.305, 13.068], [-2.651, -2.163, 13.063], [-4.731, -3.952, 13.061], [-5.823, 1.488, 13.1], [-5.248, -1.196, 13.095], [-1.575, 5.099, 13.097], [-2.637, 2.096, 15.136], [-6.314, -4.231, 15.143], [-2.099, -0.611, 15.144], [-5.259, 3.018, 15.145], [-4.207, -2.432, 15.143], [-3.16, 4.834, 15.149], [-4.726, 0.28, 15.172], [-6.838, -1.523, 15.177], [-7.355, 1.212, 15.177], [-5.78, 1.494, 17.298], [-1.59, 5.127, 17.301], [-5.258, -1.232, 17.303], [-3.687, 3.306, 17.292], [-1.07, 2.4, 17.302], [-4.739, -3.954, 17.293], [-3.156, 0.587, 17.299], [-0.542, -0.315, 17.301], [-2.638, -2.138, 17.291], [-4.731, 0.302, 19.465], [-6.828, -1.517, 19.466], [-4.201, -2.424, 19.459], [-2.635, 2.119, 19.466], [-6.299, -4.24, 19.464], [-5.247, 3.03, 19.463], [-2.109, -0.606, 19.466], [-7.347, 1.214, 19.463], [-3.155, 4.847, 19.46], [-5.783, 1.496, 21.593], [-1.586, 5.124, 21.591], [-5.259, -1.231, 21.59], [-3.684, 3.312, 21.595], [-1.062, 2.4, 21.596], [-4.733, -3.951, 21.592], [-3.163, 0.588, 21.594], [-0.543, -0.324, 21.593], [-2.64, -2.14, 21.589], [-4.742, 0.304, 23.765], [-6.816, -1.519, 23.767], [-4.205, -2.415, 23.768], [-2.627, 2.124, 23.764], [-6.295, -4.25, 23.763], [-5.244, 3.047, 23.77], [-2.115, -0.607, 23.766], [-7.346, 1.219, 23.771], [-3.146, 4.867, 23.764]]}}], "run_times": ["structure search with the learned potential PET-MAD, 2 runs (86 to 198 atoms): 393 to 873 s each on 16 vCPUs (AMD EPYC, Intel Xeon).", "r²SCAN relaxation in our DFT code, 2 runs (86 to 198 atoms): 168 to 250 s each on 16 vCPUs (AMD EPYC, Intel Xeon).", "r²SCAN single point in our DFT code (86 atoms): 385 s on 16 vCPUs (AMD EPYC).", "r²SCAN single point in our DFT code (198 atoms): 431 s on 16 vCPUs (Intel Xeon)."]}